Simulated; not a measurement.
{"formula": "GdCrF6", "space_group": "R-3", "property": "magnetic ground state among collinear orders", "method": {"name": "r²SCAN+U (U = 1 eV on Cr)", "program": "dft", "known_error": "On oxides and halides with a U in our tests, it told rightly whether a magnet has a net moment or is an antiferromagnet in 158 of 184, missed measured ordered moments by 0.3 μB on average, and gave an order to 10 of 11 that really have none. Its competing phases and elements may have used any of our builds. Put on one zero, their energies agreed within 0.13 meV per atom in nine of ten, but about one magnetic run in fifty ended in another state."}, "notes": ["The moments are spins alone, and a site's is that within a sphere whose radius is about 0.4 of its atom's shortest bond.", "In our tests on five chlorides and bromides, the gap in r²SCAN with a U was up to 1.5 eV too narrow. We have tested no fluoride, whose gap may be several eV too narrow."], "caution": "Some of these results are doubtful; see the notes after them.", "values": {"magnetic_order": "ferrimagnetic", "kind_of_order_is_decided_in_this_method": true, "net_moment_μB_per_formula_unit": 4.0, "magnetisation_T": 0.38, "site_moments_μB": {"Gd": 6.84, "Cr": -2.41}, "list_of_orders": [{"order": "the ground state's order (spins opposed in none of the Cr–Cr pairs at 5.40 Å, none at 5.74 Å, none of the Gd–Gd pairs at 5.40 Å and all of the Cr–Gd pairs at 3.94 Å)", "energy_meV_per_magnetic_atom": -2.1}, {"order": "spins opposed in 2/3 of the Cr–Cr pairs at 5.40 Å, 2/3 at 5.74 Å, 2/3 of the Gd–Gd pairs at 5.40 Å and 2/3 of the Cr–Gd pairs at 3.94 Å", "energy_meV_per_magnetic_atom": -1.5}, {"order": "spins opposed in 2/3 of the Cr–Cr pairs at 5.40 Å, 1/3 at 5.74 Å, 2/3 of the Gd–Gd pairs at 5.40 Å and 2/3 of the Cr–Gd pairs at 3.94 Å", "energy_meV_per_magnetic_atom": -1.4}, {"order": "parallel spins", "energy_meV_per_magnetic_atom": 0}]}, "structure": {"cell": {"a": 5.403, "c": 14.439}, "sites": [["Gd", "3a", 0, 0, 0], ["Cr", "3b", 0, 0, 0.5], ["F", "18f", 0.0298, 0.3988, 0.2437]], "relaxed_in": "r²SCAN+U (U = 1 eV on Cr)", "starting_structure": "a calculated one, made by putting other elements into a structure from the Materials Project or the Crystallography Open Database and relaxing it with the learned potential PET-OMat"}, "ground_state": {"method": "r²SCAN+U", "program": "dft", "energy_above_hull_meV_per_atom": 60}, "notes_on_the_results": {"notes": ["By their coarse meshes of k-points, the list's energies can be several meV off.", "The crystal's relaxation moved far from the starting structure.", "Spins are opposed in all of the Cr–Gd pairs at 3.94 Å and in none of the Cr–Cr pairs at 5.40 Å.", "This is the lowest state found from 13 collinear starts. The list's distances and energies, per Gd or Cr atom, are from rougher runs with fewer k-points, on the structure relaxed from parallel spins. With the full k-points, and relaxed only where that promised a gain, this state lies 2.1 meV per Gd or Cr atom below parallel spins. Relaxing this order promised next to no gain, so its structure is the one to which the parallel start relaxed. The list leaves out further states, from −1.1 up."]}}